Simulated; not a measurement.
{"formula": "GeSi", "space_group": "F-43m", "property": "a dopant's or impurity's charge states, levels and formation energy", "of": {"defect": "Ta on Ge's site"}, "series": ["Guests on Ge's site in GeSi (F-43m)", "Ta on Ge's site in different crystals"], "results": {"r²SCAN": {"method": {"name": "r²SCAN supercell at one k-point, searched from several starting structures in PBEsol, corrected for its size, and set against HSE06's band edges, with the energies of the states that are stable or nearly so from a larger supercell of 128 atoms at four k-points", "program": "VASP 6.6.1 for the supercells and the alignment of the band edges, and our DFT code for the host's permittivities, gap in HSE06 and competing phases, with our own scripts for the search, the relaxations and the size correction", "known_error": "As it's run here, against 33 measured levels of 4d and 5d metals on a site (21 in Si or Ge), this method was 0.18 eV off on average, or 14% of the gap (35% at worst), and mostly too high, where guessing mid-gap is 26% off. Any that it didn't find in the gap (5) count as at its edge. That passed our mark. The tests of the method as it's run here weren't blind: the calculation, and our rules for which values count, were refined after results on those cases had been seen, though nothing was fitted to them. Formation energies were checked only for 8 interstitial 3d metals in Si, and were 0.43 eV (16%) from measured ones on average, and mostly too low.", "formation_energies": "They are VASP's, all shifted by under 0.01 eV, which is our DFT code's difference from it on single points at a charge of 0, each with its own elements. That is because VASP's PAW files here are lighter."}, "values": {"host_band_gap_in_HSE06_eV": 1.09, "stable_charges": [1, 0, -1], "transition_levels": [{"charges": "+1/0", "above_valence_band_eV": 0.09, "below_conduction_band_eV": 1.0}, {"charges": "0/-1", "above_valence_band_eV": 0.55, "below_conduction_band_eV": 0.55}], "formation_energy_with_fermi_level_at_valence_band_top_eV": {"+1": 4.61, "0": 4.69, "-1": 5.24, "-2": 6.83}, "formation_energy_with_fermi_level_in_mid_gap_eV": 4.69, "growth_for_these_energies": {"favours_the_defect": "most", "chemical_potentials_from_elements_at_0_K_eV": {"Ta": -1.38, "Ge": 0.0}, "in_equilibrium_with": ["the phases into which the crystal would decompose, in its place", "elemental Ge", "elemental Si", "solid TaSi₂ from the Materials Project"]}, "unpaired_electrons": {"+1": 0, "0": 1, "-1": 2}, "capture_of_a_carrier": {"check_of_the_relaxation_energy": {"method": "r²SCAN in VASP, on its own structures, corrected for each cell's size", "in_the_first_supercell_at_one_k_point_eV": 0.08, "note": "With those four the defect's level is a partly filled band, which can hide a real Jahn–Teller distortion, so that cell's value may itself be too low."}, "charge_before": -1, "captures": "hole", "zero_phonon_line_eV": 0.55, "relaxation_energy_eV": 0.08, "mean_phonon_energy_meV": null, "huang_rhys_factor": null, "classical_barrier_to_nonradiative_capture_eV": null, "emission_peak_if_radiative_eV": 0.47, "emission_width_at_300_K_eV": 0.15}}, "bader_charges": {"method": "Bader's partition of r²SCAN's density in our DFT code, on VASP's structures and spins, in units of e. They are usually much smaller than formal charges.", "by_the_cell's_charge": {"+1": {"guest": 0.91, "atom_that_it_replaces": -0.34, "nearest_neighbours": [{"element": "Si", "count": 4, "mean_charge": 0.05, "in_the_perfect_crystal": 0.34}]}, "0": {"guest": 0.95, "atom_that_it_replaces": -0.34, "nearest_neighbours": [{"element": "Si", "count": 4, "mean_charge": 0.03, "in_the_perfect_crystal": 0.34}]}, "−1": {"guest": 0.89, "atom_that_it_replaces": -0.34, "nearest_neighbours": [{"element": "Si", "count": 4, "mean_charge": 0.08, "in_the_perfect_crystal": 0.34}]}}}, "second_code": {"method": "Our DFT code repeated the stable states in r²SCAN as single points on VASP's structures and spins, with its own PAW files and its own energies of the elements. It then searched each for a lower electronic state, with the spin free and the atoms held. The structures, the band edges, any change in a larger supercell and any hydrogen-like estimate are taken from the first calculation, so those aren't checked.", "levels_above_valence_band": {"(+1/0)": {"VASP_eV": 0.09, "dft_eV": 0.09, "difference_as_percent_of_the_gap": 0.1}, "(0/−1)": {"VASP_eV": 0.55, "dft_eV": 0.54, "difference_as_percent_of_the_gap": -0.9}}, "formation_energy_from_the_elements_in_mid_gap": {"VASP_eV": 3.31, "dft_eV": 3.31, "difference_as_percent": 0.1}, "search_by_charge": {"+1": "It found no state more than 0.05 eV lower.", "0": "It found no state more than 0.05 eV lower.", "−1": "It found no state more than 0.05 eV lower."}}, "g0w0": {"method": "Our DFT code ran G₀W₀ from r²SCAN, without spin–orbit coupling, on the host's own cell, with a k-mesh of 4×4×4, and on the defect's closed shells, with the supercell's 54 sites and one k-point. A closed shell's quasiparticle gives the level with the atoms held, and our own code corrects that for the cell's size, taking its charge as a point. VASP's energy of the relaxation that follows is added where an electron leaves, and subtracted where one arrives. A level that takes several electrons at once is the mean of its steps. These levels weren't converged in the cell's size or checked against measurements, and a d or f level can depend strongly on the functional from which G₀W₀ starts.", "host's_gap_eV": 1.18, "levels": {"(+1/0)": {"r²SCAN's_level_as_percent_of_HSE06's_gap": 8, "G₀W₀'s_level_above_its_valence_band_eV": 0.15, "as_percent_of_its_gap": 12, "steps": [{"from_charge": 1, "to_charge": 0, "G₀W₀'s_level_with_the_atoms_held_eV": 0.77, "r²SCAN's_relaxation_energy_eV": 0.47, "change_in_a_larger_supercell_eV": -0.15}]}}}}, "HSE06": {"method": {"name": "HSE06 supercell at one k-point, with the atoms relaxed from where r²SCAN left them after a search in PBEsol, and corrected for its size, with r²SCAN's changes of energy in a larger supercell of 128 atoms at four k-points", "program": "Our DFT code, after the semilocal runs in VASP 6.6.1, with our own scripts for the search, the relaxations and the size correction", "known_error": "As it's run here, against 33 measured levels of 4d and 5d metals on a site (21 in Si or Ge), this method was 0.12 eV off on average, or 10% of the gap (32% at worst), and mostly too high, where guessing mid-gap is 26% off. Any that it didn't find in the gap (6) count as at its edge. That passed our mark. The tests of the method as it's run here weren't blind: the calculation, and our rules for which values count, were refined after results on those cases had been seen, though nothing was fitted to them."}, "values": {"host_band_gap_eV": 1.09, "stable_charges": [1, 0, -1], "transition_levels": [{"charges": "+1/0", "above_valence_band_eV": 0.05, "below_conduction_band_eV": 1.04}, {"charges": "0/-1", "above_valence_band_eV": 0.55, "below_conduction_band_eV": 0.55}], "capture_of_a_carrier": {"check_of_the_relaxation_energy": {"method": "r²SCAN in VASP, on its own structures, corrected for each cell's size", "in_the_first_supercell_at_one_k_point_eV": 0.12, "in_128_atoms_with_four_k_points_eV": 0.05, "note": "If the defect's level is nearly degenerate, those four can hide a real Jahn–Teller distortion, and that cell's value may itself be too low."}, "doubt": "In r²SCAN a larger supercell with four k-points makes the relaxation energy 58% lower. If the defect's level is nearly degenerate, those four can hide a real Jahn–Teller distortion, and that cell's value may itself be too low. Neither cell's value is known to be right. This capture's own is the first cell's, so it and the distance, Huang–Rhys factor, barrier and emission that go with it can't be trusted. The zero-phonon line doesn't depend on it.", "charge_before": 0, "captures": "electron", "zero_phonon_line_eV": 0.55, "relaxation_energy_eV": 0.11, "mean_phonon_energy_meV": 32, "huang_rhys_factor": null, "classical_barrier_to_nonradiative_capture_eV": null, "emission_peak_if_radiative_eV": null, "emission_width_at_300_K_eV": null}}}, "DD-RSH-CAM": {"method": {"name": "DD-RSH-CAM supercell at one k-point, with the atoms relaxed from where r²SCAN left them after a search in PBEsol, and corrected for its size, with r²SCAN's changes of energy in a larger supercell of 128 atoms at four k-points", "program": "Our DFT code, after the semilocal runs in VASP 6.6.1, with our own scripts for the search, the relaxations and the size correction", "known_error": "As it's run here, against 31 measured levels of 4d and 5d metals on a site (21 in Si or Ge), this method was 0.17 eV off on average, or 13% of the gap (32% at worst), and mostly too high, where guessing mid-gap is 25% off. Any that it didn't find in the gap (6) count as at its edge. That passed our mark. It gave no value for 2 more. The tests of the method as it's run here weren't blind: the calculation, and our rules for which values count, were refined after results on those cases had been seen, though nothing was fitted to them."}, "values": {"host_band_gap_eV": 1.01, "stable_charges": [1, 0, -1], "transition_levels": [{"charges": "+1/0", "above_valence_band_eV": 0.11, "below_conduction_band_eV": 0.89}, {"charges": "0/-1", "above_valence_band_eV": 0.5, "below_conduction_band_eV": 0.51}], "capture_of_a_carrier": {"check_of_the_relaxation_energy": {"method": "r²SCAN in VASP, on its own structures, corrected for each cell's size", "in_the_first_supercell_at_one_k_point_eV": 0.12, "in_128_atoms_with_four_k_points_eV": 0.05, "note": "If the defect's level is nearly degenerate, those four can hide a real Jahn–Teller distortion, and that cell's value may itself be too low."}, "doubt": "In r²SCAN a larger supercell with four k-points makes the relaxation energy 58% lower. If the defect's level is nearly degenerate, those four can hide a real Jahn–Teller distortion, and that cell's value may itself be too low. Neither cell's value is known to be right. This capture's own is the first cell's, so it and the distance, Huang–Rhys factor, barrier and emission that go with it can't be trusted. The zero-phonon line doesn't depend on it.", "charge_before": 0, "captures": "electron", "zero_phonon_line_eV": 0.51, "relaxation_energy_eV": 0.1, "mean_phonon_energy_meV": 30, "huang_rhys_factor": null, "classical_barrier_to_nonradiative_capture_eV": null, "emission_peak_if_radiative_eV": null, "emission_width_at_300_K_eV": null}}}}, "formation_energy_from_the_elements_in_mid_gap": {"about": "The guest comes from its element at 0 K, and any atom that it replaces returns to its own, so no compound limits their chemical potentials. The Fermi level is in the middle of HSE06's gap, and each method has its own lowest charge there. The elements have r²SCAN's structures and magnetic orders in each method, but for weak moments and moves worth under 0.05 eV, and any change that r²SCAN found in a larger supercell is added in each. Unless it's noted otherwise, the r²SCAN and rev-vdW-DF2 values are VASP's, shifted by our DFT code's difference from it on single points in r²SCAN. The HSE06 value comes from the same code and supercells as its levels, with no dispersion forces. The rev-vdW-DF2 value comes from single points in VASP on r²SCAN's structures and spins, at each charge within 0.5 eV of the lowest in r²SCAN. HSE06's and rev-vdW-DF2's formation energies haven't been checked against measurements. The charge in mid-gap is 0 in r²SCAN, −1 in HSE06, 0 in rev-vdW-DF2. HSE06's value rests on elemental Ta, and a hybrid is poorly suited to a metal with partly filled d bands.", "r²SCAN": {"program": "VASP, shifted towards our DFT code", "charge": 0, "energy_eV": 3.31}, "HSE06": {"program": "our DFT code", "charge": -1, "energy_eV": 3.43, "by_charge_with_fermi_level_at_valence_band_top_eV": {"+1": 3.37, "0": 3.43, "−1": 3.97}}, "rev-vdW-DF2": {"program": "VASP, shifted towards our DFT code", "charge": 0, "energy_eV": 3.44}, "agreement": {"on_the_sign": "they agree", "spread_eV": 0.13, "spread_as_percent_of_the_mean_size": 4}}, "explaining_quantities": {"about": "These are for the first supercell, and the charges that came out stable, except those whose energy is only an estimate. Each functional relaxes from the last one's structure, and stops once it's predicted to gain under 8 meV more (16 in r²SCAN, after its first step), so distances may be a few hundredths of an Å off its own minimum, or still the last one's. One k-point can split bonds that should be equal, by as much as 6% for a soft centre in a narrow gap, and so a splitting of that size doesn't show a real distortion. A guest's move off its site may be false too. Orbitals are Kohn–Sham ones at the supercell's one k-point, which misses the band edges, and count from that functional's own valence-band top with no correction for the cell's charge, so they aren't transition levels. The nearest atoms needn't all be bonded.", "host_band_edges_on_r²SCAN's_structure_with_the_mean_potentials_aligned": {"r²SCAN": {"valence_band_top_eV": 0.0, "conduction_band_bottom_eV": 0.78}, "HSE06": {"valence_band_top_eV": -0.21, "conduction_band_bottom_eV": 0.89}}, "host_static_permittivity_in_r²SCAN_principal_values": [13.0, 13.0, 13.0], "r²SCAN": {"moments_and_shares": "within VASP's atomic spheres", "nearest_atoms_of_the_replaced_atom_Å": {"Si": [2.4, 2.4, 2.41, 2.4]}, "by_charge": {"+1": {"nearest_atoms_Å": {"Si": [2.45, 2.46, 2.46, 2.73]}, "guest_off_its_site_Å": 0.84, "largest_move_of_a_host_atom_Å": 0.51, "the_cell's_moment_μB": 0, "highest_filled_orbital": {"eV": -0.27, "percent_on_the_guest": 9}, "lowest_empty_orbital": {"eV": 0.65, "percent_on_the_guest": 61}}, "0": {"nearest_atoms_Å": {"Si": [2.48, 2.48, 2.51, 2.52]}, "guest_off_its_site_Å": 0.16, "largest_move_of_a_host_atom_Å": 0.17, "the_cell's_moment_μB": 1, "moment_on_the_guest_μB": 0.55, "highest_filled_orbital": {"eV": -0.04, "percent_on_the_guest": 70}, "lowest_empty_orbital": {"eV": 0.47, "percent_on_the_guest": 69}}, "-1": {"nearest_atoms_Å": {"Si": [2.46, 2.46, 2.49, 2.5]}, "guest_off_its_site_Å": 0.07, "largest_move_of_a_host_atom_Å": 0.11, "the_cell's_moment_μB": 2, "moment_on_the_guest_μB": 0.96, "highest_filled_orbital": {"eV": 0.24, "percent_on_the_guest": 69}, "lowest_empty_orbital": {"eV": 1.15, "percent_on_the_guest": 32}}}}, "HSE06": {"moments_and_shares": "Hirshfeld's and Voronoi's, in our DFT code", "nearest_atoms_of_the_replaced_atom_Å": {"Si": [2.4, 2.4, 2.41, 2.4]}, "by_charge": {"+1": {"nearest_atoms_Å": {"Si": [2.46, 2.46, 2.47, 2.72]}, "guest_off_its_site_Å": 0.81, "largest_move_of_a_host_atom_Å": 0.5, "the_cell's_moment_μB": 0, "highest_filled_orbital": {"eV": -0.35, "percent_on_the_guest": 5}, "lowest_empty_orbital": {"eV": 1.02, "percent_on_the_guest": 39}}, "0": {"nearest_atoms_Å": {"Si": [2.47, 2.47, 2.51, 2.52]}, "guest_off_its_site_Å": 0.18, "largest_move_of_a_host_atom_Å": 0.17, "the_cell's_moment_μB": 1, "moment_on_the_guest_μB": 0.7, "highest_filled_orbital": {"eV": -0.2, "percent_on_the_guest": 50}, "lowest_empty_orbital": {"eV": 0.94, "percent_on_the_guest": 45}}, "-1": {"nearest_atoms_Å": {"Si": [2.45, 2.45, 2.48, 2.49]}, "guest_off_its_site_Å": 0.07, "largest_move_of_a_host_atom_Å": 0.1, "the_cell's_moment_μB": 2, "moment_on_the_guest_μB": 1.25, "highest_filled_orbital": {"eV": 0.16, "percent_on_the_guest": 48}, "lowest_empty_orbital": {"eV": 1.52, "percent_on_the_guest": 11}}}}, "DD-RSH-CAM": {"moments_and_shares": "Hirshfeld's and Voronoi's, in our DFT code", "nearest_atoms_of_the_replaced_atom_Å": {"Si": [2.4, 2.4, 2.41, 2.4]}, "by_charge": {"+1": {"nearest_atoms_Å": {"Si": [2.46, 2.46, 2.46, 2.73]}, "guest_off_its_site_Å": 0.83, "largest_move_of_a_host_atom_Å": 0.51, "the_cell's_moment_μB": 0, "highest_filled_orbital": {"eV": -0.33, "percent_on_the_guest": 5}, "lowest_empty_orbital": {"eV": 0.98, "percent_on_the_guest": 38}}, "0": {"nearest_atoms_Å": {"Si": [2.46, 2.47, 2.5, 2.51]}, "guest_off_its_site_Å": 0.2, "largest_move_of_a_host_atom_Å": 0.17, "the_cell's_moment_μB": 1, "moment_on_the_guest_μB": 0.69, "highest_filled_orbital": {"eV": -0.2, "percent_on_the_guest": 49}, "lowest_empty_orbital": {"eV": 0.86, "percent_on_the_guest": 45}}, "-1": {"nearest_atoms_Å": {"Si": [2.45, 2.45, 2.47, 2.48]}, "guest_off_its_site_Å": 0.08, "largest_move_of_a_host_atom_Å": 0.09, "the_cell's_moment_μB": 2, "moment_on_the_guest_μB": 1.24, "highest_filled_orbital": {"eV": 0.13, "percent_on_the_guest": 47}, "lowest_empty_orbital": {"eV": 1.42, "percent_on_the_guest": 10}}}}}, "structure": {"host": {"relaxed_in": "r²SCAN", "relaxed_by": "our DFT code", "cell": {"a": 5.547}, "sites": [["Ge", "4a", 0, 0, 0], ["Si", "4c", 0.25, 0.25, 0.25]], "starting_structure": "a calculated one from the Materials Project"}, "defect_in_r²SCAN": {"supercell_vectors_Å": [[-8.32, 0.0, 8.32], [0.0, 8.32, 8.32], [-8.32, 8.32, 0.0]], "the_16_nearest_atoms_from_the_guest_by_charge_Å": {"+1": [["Si", 0.9, 2.09, 0.9], ["Si", 0.96, -0.89, -2.08], ["Si", -2.08, -0.89, 0.95], ["Si", -1.54, 1.66, -1.53], ["Ge", 2.31, -2.23, -0.48], ["Ge", -0.49, -2.23, 2.31], ["Ge", 2.31, 0.58, 2.31], ["Si", 0.9, -3.61, 0.91], ["Si", 0.91, -0.82, 3.69], ["Si", 3.69, -0.82, 0.91], ["Ge", -0.5, -2.3, -3.31], ["Ge", -3.31, -2.31, -0.5], ["Ge", 2.38, 0.58, -3.29], ["Ge", -3.29, 0.58, 2.38], ["Ge", 2.36, 3.36, -0.49], ["Ge", -0.49, 3.36, 2.36]], "0": [["Si", 1.47, -1.32, -1.5], ["Si", -1.53, -1.31, 1.45], ["Si", 1.34, 1.64, 1.35], ["Si", -1.38, 1.59, -1.39], ["Ge", -0.03, -2.66, 2.76], ["Ge", 2.79, -2.67, -0.03], ["Ge", 2.73, 0.17, 2.73], ["Ge", -0.03, -2.65, -2.82], ["Ge", -2.84, -2.66, -0.03], ["Ge", -2.79, 0.17, -2.79], ["Ge", 2.77, 0.18, -2.82], ["Ge", -2.82, 0.18, 2.77], ["Ge", 2.75, 2.95, -0.05], ["Ge", -0.05, 2.96, 2.76], ["Ge", -2.79, 2.94, -0.01], ["Ge", -0.01, 2.95, -2.8]], "-1": [["Si", 1.44, -1.38, -1.45], ["Si", -1.45, -1.38, 1.43], ["Si", 1.4, 1.5, 1.4], ["Si", -1.41, 1.5, -1.41], ["Ge", -0.01, -2.72, 2.78], ["Ge", 2.79, -2.73, -0.01], ["Ge", -0.01, -2.72, -2.79], ["Ge", -2.8, -2.72, -0.01], ["Ge", 2.78, 0.1, 2.78], ["Ge", 2.77, 0.07, -2.79], ["Ge", -2.79, 0.07, 2.77], ["Ge", -2.79, 0.1, -2.79], ["Ge", 2.77, 2.85, 0.0], ["Ge", 0.0, 2.85, 2.78], ["Ge", -2.79, 2.85, -0.01], ["Ge", -0.02, 2.85, -2.79]]}}}, "notes": {"on all the methods": ["Charges from +1 to −3 were calculated, in a supercell of 54 atoms whose images lie 11.8 Å apart. There, at one mean-value k-point, away from Γ, VASP relaxed 63 defect structures with PBEsol, and then, with r²SCAN, the best at each charge that the defect held. A relaxation stops, often at its first step in the second functional, once it is predicted to gain under 4 meV more in the first or 8 meV in the second (16 after its first step), and that gain is counted. One that runs out of steps may have up to 50 meV left. The size correction (after Kumagai and Oba) uses a static permittivity of 13.0. Of the structures in PBEsol, 40 began from random distortions, at charges of +1, 0, −1 and −2. Where PBEsol left other forms near the best there, the lowest few were relaxed in r²SCAN too. Last, three in PBEsol began from the best structure of a nearby charge. That stage found no clearly lower state that is counted. Since the first supercell's size can decide between close structures, two more of them, at a charge of 0, were relaxed in r²SCAN in a larger one too. No clearly lower state came of that.", "Only the nearest neighbours are listed, so longer bonds may be left out.", "Every value leaves out spin–orbit coupling, which in r²SCAN narrows the host's gap by 0.06 eV (7%). It is strong in the 5d shell of Ta, so any level or spin that involves that shell is less sure.", "The host was relaxed with its symmetry kept. On a coarser k-mesh that both codes took, VASP's gap with the supercell's PAW files differs from our DFT code's in HSE06 by +0.009 eV (+0.9%), and in DD-RSH-CAM by +0.058 eV (+5.8%). The conduction-band bottom is set by our DFT code's gap, so depths below it from VASP's cells would change by as much against VASP's own.", "DD-RSH-CAM's share of exact exchange comes from the electronic permittivity in r²SCAN, and wasn't made self-consistent. Fitted to the screening in the random-phase approximation on r²SCAN's bands, its inverse range is 1.22 Å⁻¹.", "The search can still miss a lower structure. In 91 settled defects of a random sample, twelve further random starting structures at each charge that they held lowered the least energy at some Fermi level by over 0.1 eV in 11, in r²SCAN's first supercell. The median of those falls was 0.4 eV (17% of the gap), and the largest 1.9 eV. Counting unstable charges too, 27 of 424 states fell by over 0.1 eV. This record's values include no such further random structures.", "To scale any error here, 0.1 eV is 9.1% of this crystal's gap in HSE06. The tests and other runs of ours that the methods' notes cite mostly used earlier builds of the programs."], "on r²SCAN": ["Aligned by the mean electrostatic potential, HSE06's valence-band top lies 0.21 eV below r²SCAN's, and its conduction-band bottom 0.11 eV above r²SCAN's, whose gap is 0.78 eV with the supercell's settings. Unless it is said below, a deep level stays put while those edges move, so its depth changes by that edge's shift.", "With r²SCAN, VASP also relaxed the states that are stable or nearly so in a larger supercell, of 128 atoms whose images lie 15.7 Å apart, and corrected them likewise. That changed their energies by +0.27 eV at +1, +0.12 eV at 0 and 0.00 eV at −1. In that cell they and the perfect crystal were last relaxed with four k-points in place of one, which by itself changed their energies by up to 0.16 eV. The results include those changes, while the structures and the relaxation that follows a capture are the first cell's. Any other charge takes the change of the nearest one that was repeated. Counting from the valence-band top, the first cell alone gave (+1/0) at 0.24 eV; (0/−1) at 0.66 eV. A still larger cell might move (+1/0), (0/−1) and the formation energy by up to as much again, either way.", "At a charge of +1, it has 4 Si at 2.45 to 2.73 Å, where Ge had 4 Si at 2.40 Å, and lies 0.8 Å off the site. At a charge of 0, with one unpaired electron and 78% of the atoms' spin on one Ta, it has 4 Si at 2.48 to 2.52 Å, where Ge had 4 Si at 2.40 Å. At a charge of −1, with two unpaired electrons and 77% of the atoms' spin on one Ta, it has 4 Si at 2.46 to 2.50 Å, where Ge had 4 Si at 2.40 Å.", "These energies put the crystal 14 meV per atom above its competing phases of other formulas, which is within the functional's error, so it is taken as level with them, which narrows the chemical potentials' range or fixes them.", "At a charge of −1 the defect can capture a hole from the valence-band top, which frees 0.55 eV. The atoms then move, by 1.7 amu^½ Å in mass-weighted distance, and give 0.08 eV to phonons, so the emission peaks at 0.47 eV. They relax too little within the cell for the phonons' energy to be told from noise, but by a classical estimate the band is 0.15 eV wide at half its height at 300 K. As it came, that energy is 30 meV, for a Huang–Rhys factor of 2.6, which is only for information. The two states' parabolas cross 0.69 eV up, which is the classical barrier to capture without light. Any error in HSE06's gap passes into these energies. This isn't the light of a transition within Ta's own d or f shells, which wasn't calculated. With so little relaxation the barrier can't be told from noise either. In our tests of an earlier version of this method in GaN, emission peaks were 0.15 to 0.9 eV too low, or 4 to 26% of its gap.", "Where Ta has a partly filled d or f shell, its levels are less sure, since r²SCAN misplaces such a shell.", "With the Fermi level at the valence-band top, the formation energy is 8.68 eV at a charge of −3. By these runs that charge is never stable, and in a larger cell the defect may not keep it.", "The level (+1/0) lies inside r²SCAN's own valence band, and would leave the gap if it moved with that edge to HSE06's. The level (+1/0) lies so near the valence-band top that the charge +1 may not be stable.", "The chemical potentials rest on energies at 0 K in r²SCAN, by our DFT code, of the elements, the host and any competing phases, each relaxed within its symmetry and searched for lower magnetic states in small cells. Those phases were picked from lists of known and predicted crystals by earlier calculations and learned potentials' estimates, so one may have been missed. Unmeasured cells that seem to be only the host with a little of the guest weren't counted."], "on HSE06": ["Our DFT code then relaxed the perfect cell and six of the defect's structures in HSE06, on the same lattice. The perfect cell's atoms hardly moved. The valence-band top is the perfect cell's highest level, moved by HSE06's step from its k-point to the true top, and the gap of 1.1 eV is HSE06's by our DFT code.", "At each structure's end our DFT code searched for a lower electronic state, with the net spin free. The atoms were held in that search, so it can miss a state that is lower only once they have moved. For the states that count it found none more than 0.03 eV lower.", "With r²SCAN, VASP also relaxed the states that are stable or nearly so in a larger supercell, of 128 atoms whose images lie 15.7 Å apart, and corrected them likewise. That changed their energies by +0.27 eV at +1, +0.12 eV at 0 and 0.00 eV at −1. In that cell they and the perfect crystal were last relaxed with four k-points in place of one, which by itself changed their energies by up to 0.16 eV. HSE06 wasn't run in that cell, and its energies at those charges are given the same changes. A still larger cell might move a level by up to as much again, either way. Any other charge takes the change of the nearest one that was repeated.", "As the Fermi level rises through the gap, the defect's charge goes from +1 to 0, then −1. (+1/0) lies 0.05 eV above the valence-band top and 1.04 eV below the conduction-band bottom. (0/−1) lies 0.55 eV above the valence-band top and 0.55 eV below the conduction-band bottom.", "Counting from the valence-band top, the study from r²SCAN's energies, in the same gap, has (+1/0) at 0.09 eV; (0/−1) at 0.55 eV.", "At a charge of +1, it has 4 Si at 2.46 to 2.72 Å, where Ge had 4 Si at 2.40 Å, and lies 0.8 Å off the site. At a charge of 0, with one unpaired electron and 69% of the atoms' spin on one Ta, it has 4 Si at 2.47 to 2.52 Å, where Ge had 4 Si at 2.40 Å. At a charge of −1, with two unpaired electrons and 62% of the atoms' spin on one Ta, it has 4 Si at 2.45 to 2.49 Å, where Ge had 4 Si at 2.40 Å.", "The defect's own relaxation in HSE06 gained 0.02 eV at +1, 0.00 eV at 0, 0.00 eV at −1, 0.01 eV at −2 and 0.01 eV at −3.", "At a charge of 0 the defect can capture an electron from the conduction-band bottom, which frees 0.55 eV. The atoms then move, by 2.0 amu^½ Å in mass-weighted distance, and give 0.11 eV to phonons. By the forces that set off that motion, the phonons' mean energy is 32 meV. Any error in HSE06's gap passes into these energies. This isn't the light of a transition within Ta's own d or f shells, which wasn't calculated. This hybrid's light, as it's calculated here, wasn't checked against measurement. In r²SCAN a larger supercell with four k-points makes the relaxation energy 58% lower. If the defect's level is nearly degenerate, those four can hide a real Jahn–Teller distortion, and that cell's value may itself be too low. Neither cell's value is known to be right. This capture's own is the first cell's, so it and the distance, Huang–Rhys factor, barrier and emission that go with it can't be trusted. The zero-phonon line doesn't depend on it.", "Where Ta has a partly filled d or f shell, its levels are less sure, since its starting structures and spins come from semilocal functionals, and a hybrid too can misplace such a shell.", "The level (+1/0) lies so near the valence-band top that the charge +1 may not be stable."], "on DD-RSH-CAM": ["Our DFT code then relaxed the perfect cell and six of the defect's structures in DD-RSH-CAM, on the same lattice. The perfect cell's atoms hardly moved. The valence-band top is the perfect cell's highest level, moved by DD-RSH-CAM's step from its k-point to the true top, and the gap of 1.0 eV is DD-RSH-CAM's by our DFT code. DD-RSH-CAM's share of exact exchange falls from 100% at short range to 8% at long range, which is the inverse of the crystal's electronic permittivity, and is half way between at 0.4 Å.", "At each structure's end our DFT code searched for a lower electronic state, with the net spin free. The atoms were held in that search, so it can miss a state that is lower only once they have moved. For the states that count it found none more than 0.03 eV lower.", "With r²SCAN, VASP also relaxed the states that are stable or nearly so in a larger supercell, of 128 atoms whose images lie 15.7 Å apart, and corrected them likewise. That changed their energies by +0.27 eV at +1, +0.12 eV at 0 and 0.00 eV at −1. In that cell they and the perfect crystal were last relaxed with four k-points in place of one, which by itself changed their energies by up to 0.16 eV. DD-RSH-CAM wasn't run in that cell, and its energies at those charges are given the same changes. A still larger cell might move a level by up to as much again, either way. Any other charge takes the change of the nearest one that was repeated.", "As the Fermi level rises through the gap, the defect's charge goes from +1 to 0, then −1. (+1/0) lies 0.11 eV above the valence-band top and 0.89 eV below the conduction-band bottom. (0/−1) lies 0.50 eV above the valence-band top and 0.51 eV below the conduction-band bottom.", "Counting from the valence-band top, the study from r²SCAN's energies, in HSE06's gap of 1.1 eV, has (+1/0) at 0.09 eV; (0/−1) at 0.55 eV. That puts (+1/0) 1.01 eV and (0/−1) 0.55 eV below HSE06's conduction-band bottom.", "At a charge of +1, it has 4 Si at 2.46 to 2.73 Å, where Ge had 4 Si at 2.40 Å, and lies 0.8 Å off the site. At a charge of 0, with one unpaired electron and 69% of the atoms' spin on one Ta, it has 4 Si at 2.46 to 2.51 Å, where Ge had 4 Si at 2.40 Å. At a charge of −1, with two unpaired electrons and 62% of the atoms' spin on one Ta, it has 4 Si at 2.45 to 2.48 Å, where Ge had 4 Si at 2.40 Å.", "The defect's own relaxation in DD-RSH-CAM gained 0.01 eV at +1, 0.01 eV at 0, 0.00 eV at −1, 0.00 eV at −2 and 0.00 eV at −3.", "At a charge of 0 the defect can capture an electron from the conduction-band bottom, which frees 0.51 eV. The atoms then move, by 2.1 amu^½ Å in mass-weighted distance, and give 0.10 eV to phonons. By the forces that set off that motion, the phonons' mean energy is 30 meV. Any error in DD-RSH-CAM's gap passes into these energies. This isn't the light of a transition within Ta's own d or f shells, which wasn't calculated. This hybrid's light, as it's calculated here, wasn't checked against measurement. In r²SCAN a larger supercell with four k-points makes the relaxation energy 58% lower. If the defect's level is nearly degenerate, those four can hide a real Jahn–Teller distortion, and that cell's value may itself be too low. Neither cell's value is known to be right. This capture's own is the first cell's, so it and the distance, Huang–Rhys factor, barrier and emission that go with it can't be trusted. The zero-phonon line doesn't depend on it.", "Where Ta has a partly filled d or f shell, its levels are less sure, since its starting structures and spins come from semilocal functionals, and a hybrid too can misplace such a shell.", "The level (+1/0) lies so near the valence-band top that the charge +1 may not be stable."]}, "run_times": ["HSE06 single point, with a search for lower states, in our DFT code (54 atoms): 113 s on 8 vCPUs (AMD EPYC).", "HSE06 relaxation, with a search for lower states, in our DFT code (54 atoms): 66 s on 8 vCPUs (AMD EPYC).", "HSE06 band edges of the host in our DFT code (2 atoms): 5 s on 16 vCPUs (AMD EPYC).", "HSE06 relaxation, with a search for lower states, in our DFT code, 6 runs (54 atoms): 12 to 34 s each on one H200.", "DD-RSH-CAM single point, with a search for lower states, in our DFT code (54 atoms): 104 s on 8 vCPUs (AMD EPYC).", "DD-RSH-CAM relaxation, with a search for lower states, in our DFT code (54 atoms): 64 s on 8 vCPUs (AMD EPYC).", "DD-RSH-CAM band edges of the host in our DFT code (2 atoms): 7 s on 16 vCPUs (AMD EPYC).", "DD-RSH-CAM relaxation, with a search for lower states, in our DFT code, 6 runs (54 atoms): 21 to 39 s each on one H200.", "HSE06 single point, with a search for lower states, in our DFT code (54 atoms): 17 s on one H200.", "DD-RSH-CAM single point, with a search for lower states, in our DFT code (54 atoms): 19 s on one H200.", "HSE06 single point of a reference in our DFT code, 2 runs (1 to 2 atoms): 13 to 16 s each on 8 vCPUs (AMD EPYC).", "r²SCAN single point, with a search for lower states, in our DFT code, 4 runs (54 atoms): 35 to 112 s each on 8 vCPUs (AMD EPYC, Intel Xeon).", "r²SCAN single point of a reference in our DFT code, 2 runs (1 to 2 atoms): 4 to 5 s each on 8 vCPUs (AMD EPYC, Intel Xeon).", "G₀W₀ of the host in our DFT code (2 atoms): 7 s on 16 vCPUs (AMD EPYC).", "G₀W₀ of a doped supercell in our DFT code (54 atoms): 105 s on 16 vCPUs (Intel Xeon)."]}